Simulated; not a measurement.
{"formula": "ZnCoRhO4", "space_group": "Imma", "property": "electric field gradients and quadrupole couplings", "method": {"name": "r²SCAN+U (U = 2.3 eV on Co)", "program": "dft", "known_error": "In our tests on 74 crystals, none a known magnet or with a U, 83 quadrupole couplings lay typically 10% from the measured ones, but small ones can be far off, and in four salts with nearly degenerate d orbitals Fe's Mössbauer splittings were mostly 1.6 to 3 times too large."}, "notes": ["The gradients are for atoms at rest. Vzz is the tensor's principal value of largest size. A coupling is the size of eQVzz/h, for the isotope's tabulated quadrupole moment Q (Stone, IAEA, INDC(NDS)-0833, 2021). A site's number counts its element's sites in the structure's order.", "The remaining notes are on the crystal's structure and ground state.", "In a compound of low-spin Fe, Co or Ni without moments, the gap in r²SCAN+U can be too wide as well as too narrow."], "structure": {"cell": {"a": 5.778, "b": 5.942, "c": 8.322}, "sites": [["Zn", "4e", 0, 0.25, 0.6271], ["Co", "4c", 0.25, 0.25, 0.25], ["Rh", "4a", 0, 0, 0], ["O", "8h", 0, 0.0322, 0.2444], ["O", "8i", 0.2358, 0.25, 0.0204]], "relaxed_in": "r²SCAN+U (U = 2.3 eV on Co)", "starting_structure": "a calculated one from the Alexandria database"}, "values": {"sites": {"Zn": {"Vzz_1e21_V_per_m2": 0.93, "asymmetry": 0.01, "isotope": "67Zn", "quadrupole_coupling_size_MHz": 2.76, "highest_NQR_line_MHz": 0.827}, "Co": {"Vzz_1e21_V_per_m2": -1.79, "asymmetry": 0.37, "Vzz_axis": "at 38° to its shortest bond (to O)", "isotope": "59Co", "quadrupole_coupling_size_MHz": 18.2, "highest_NQR_line_MHz": 3.85}, "Rh": {"Vzz_1e21_V_per_m2": -2.03, "asymmetry": 0.57}, "O1": {"Vzz_1e21_V_per_m2": 0.97, "asymmetry": 0.72, "isotope": "17O", "quadrupole_coupling_size_MHz": 0.597, "highest_NQR_line_MHz": 0.165}, "O2": {"Vzz_1e21_V_per_m2": -0.35, "asymmetry": 0.08, "isotope": "17O", "quadrupole_coupling_size_MHz": 0.215, "highest_NQR_line_MHz": 0.064}}}, "ground_state": {"method": "r²SCAN+U", "program": "dft", "energy_above_hull_meV_per_atom": 9, "magnetic_order": "none"}, "notes_on_the_results": {"notes": ["By Löwdin's projections, Co's d orbitals hold 7.27 electrons, and dxy + dx²−y² − (dxz + dyz)/2 − dz² is −0.01, with z along the axis of Vzz. These counts move charge from anions to cations, so they compare only between sites with like neighbours, and to about 0.03 electron. A positive imbalance makes Vzz more positive, but uneven p orbitals, which aren't counted, often outweigh it."]}, "run_times": {"this_property": ["r²SCAN+U single point with electric field gradients (14 atoms, 300 k-points): 30 s on 4 vCPUs (Intel Xeon).", "r²SCAN+U single point (14 atoms, 300 k-points): 51 s on 4 vCPUs (Intel Xeon).", "Together these used 5.4 vCPU-minutes."]}}